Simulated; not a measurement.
{"formula": "LuMn2O5", "space_group": "Pbam", "property": "a calculation that gave no result", "of": {"calculation": "magnetocrystalline anisotropy", "settings": {"functional": "r2SCAN", "self-consistent": false}}, "method": {"name": "magnetocrystalline anisotropy, for the crystal as relaxed in r²SCAN+U (U = 1.7 eV on Mn)", "program": "dft"}, "notes": ["The remaining notes are on the crystal's structure and ground state.", "In our tests on oxides, the gap in r²SCAN with a U missed measured ones by 0.5 eV on average, and was about as often too wide as too narrow.", "r²SCAN+U can choose the wrong magnetic order, or give one to a crystal that really has none."], "structure": {"cell": {"a": 7.155, "b": 8.408, "c": 5.67}, "sites": [["Lu", "4g", 0.1357, 0.3299, 0], ["Mn", "4e", 0, 0, 0.2535], ["Mn", "4h", 0.0863, 0.652, 0.5], ["O", "4f", 0, 0.5, 0.2682], ["O", "4g", 0.1643, 0.0588, 0], ["O", "4h", 0.1501, 0.071, 0.5], ["O", "8i", 0.1102, 0.7942, 0.2397]], "relaxed_in": "r²SCAN+U (U = 1.7 eV on Mn)", "starting_structure": "a measured one from the Crystallography Open Database"}, "ground_state": {"method": "r²SCAN+U", "program": "dft", "energy_above_hull_meV_per_atom": 0, "magnetic_order": "antiferromagnetic"}, "notes_on_the_results": {"notes": ["The anisotropy is not settled, since the spins' response to spin–orbit coupling comes out unstable. An unstable response may be the method's fault, or the calculated collinear order may be no minimum."]}, "run_times": {"this_calculation": ["r²SCAN single point with force-theorem magnetic anisotropy, stopped by an error, 3 runs (64 atoms, 18 k-points, spin-polarised): 10 to 22 min each on 16 vCPUs (AMD EPYC), summing to 43 min."]}}